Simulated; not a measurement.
{"formula": "Ba2ScZn3Sn4", "space_group": "P-4m2", "property": "plasma frequency and Fermi velocity", "method": {"name": "r²SCAN", "program": "The DFT code and BoltzTraP2 26.3.1", "known_error": "In our tests on 28 metals, its plasma frequencies missed the measured ones by 13% in the median and were mostly too high, most of all in the magnets Fe and FeSn, at 1.7 and 2.6 times the measured."}, "notes": ["BoltzTraP2 interpolated the bands from 495 irreducible k-points. The sums over the Fermi surface are at 300 K, without spin–orbit coupling. The plasma frequency is Drude's, unscreened. All electrons are taken to have one mean free path λ, which isn't calculated. Correlations that make electrons heavier are left out."], "values": {"plasma_frequency_eV": 3.78, "rms_fermi_velocity_1e5_m_per_s": 6.98, "resistivity_times_mean_free_path_1e-16_ohm_m2": 29.7, "lowest_plasma_frequency_eV": 1.28, "highest_plasma_frequency_eV": 4.54, "resistivity_times_mean_free_path_along_best_axis_1e-16_ohm_m2": 22.0, "resistivity_times_mean_free_path_along_worst_axis_1e-16_ohm_m2": 98.7}, "structure": {"cell": {"a": 4.811, "c": 11.621}, "sites": [["Ba", "2g", 0, 0.5, 0.2633], ["Sc", "1a", 0, 0, 0], ["Zn", "1b", 0.5, 0.5, 0], ["Zn", "2g", 0, 0.5, 0.6249], ["Sn", "1c", 0.5, 0.5, 0.5], ["Sn", "1d", 0, 0, 0.5], ["Sn", "2g", 0, 0.5, 0.8615]], "relaxed_in": "r²SCAN", "starting_structure": "a calculated one from the Alexandria database"}, "ground_state": {"method": "r²SCAN", "program": "dft", "energy_above_hull_meV_per_atom": 37, "magnetic_order": "none"}, "notes_on_the_results": {"notes": ["The plasma frequency is 4.54 eV in the ab plane and 1.28 along c, with a root mean square of 3.78. On their own k-mesh, these sums have 0.30 states per eV and atom at the Fermi level.", "The resistivity times λ is 22.0 × 10⁻¹⁶ Ω m² in the ab plane and 98.7 along c, with a harmonic mean of 29.7."]}, "run_times": {"this_property": ["r²SCAN single point with band energies (10 atoms, 192 k-points, bands at 40 k-points): 34 s on 4 vCPUs (AMD EPYC).", "r²SCAN single point with band energies, 6 runs (10 atoms, 192 k-points): from 15 s (bands at 90 k-points) to 48 s (bands at 320 k-points) on 16 vCPUs (AMD EPYC), summing to 3.0 min.", "BoltzTraP2, band interpolation and Boltzmann transport, 4 runs (10 atoms, 4 bands): from 6 s (40 irreducible k-points) to 9 s (495 irreducible k-points) on 4 vCPUs (AMD EPYC), summing to 30 s.", "Together these used 53 vCPU-minutes."]}}